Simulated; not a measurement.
{"material": "amorphous Al₅₂Ca₃₅Si₁₃ oxide", "nominal_atomic_percent": {"Al": 21.76, "Ca": 14.64, "O": 58.16, "Si": 5.44}, "how_its_cells_were_made": "The learned potential PET-MAD-S 1.6 cooled 6 melts of about 101 atoms (starting temperature 3200 to 3800 K) at 71 to 83 K/ps, with its pressure corrected to DFT's, to 45% of their starting temperature, and then to 300 K in a few ps. VASP, in r²SCAN+rVV10 without spin, then relaxed each glass's atoms and volume at 0 K. Springs kept the hot anions from pairing. So fast a quench leaves more disorder than a real glass has, and the composition may really crystallise or unmix.", "cell": "Number 2 of 6. One cell's values scatter about the glass's.", "atoms_in_the_cell": {"Al": 22, "Ca": 15, "O": 60, "Si": 6}, "structure": {"method": "A learned potential's quench, last relaxed in r²SCAN+rVV10 by our DFT code.", "cubic_cell_side_angstrom": 10.983, "positions_angstrom": {"Al": [[8.67, 9.6, 10.52], [2.64, 4.33, 1.69], [10.97, 7.61, 9.08], [4.44, 3.26, 8.36], [7.67, 2.17, 3.99], [7.74, 1.56, 1.32], [1.84, 2.14, 3.92], [0.37, 4.38, 5.12], [4.77, 5.34, 3.59], [4.43, 1.9, 0.23], [6.07, 8.41, 8.81], [1.99, 5.49, 7.54], [10.17, 8.35, 4.92], [7.37, 9.07, 5.93], [1.95, 0.53, 1.6], [9.73, 6.02, 3.15], [2.89, 8.57, 7.88], [10.87, 10.16, 8.25], [9.9, 4.69, 7.83], [9.25, 10.97, 5.51], [8.08, 7.09, 7.62], [7.53, 4.63, 1.83]], "Ca": [[4.92, 0.3, 3.27], [7.45, 3.21, 9.71], [5.17, 5.88, 6.9], [5.14, 5.38, 10.84], [10.98, 8.86, 1.55], [10.66, 2.11, 7.05], [10.59, 3.47, 1.75], [7.29, 1.94, 6.84], [4.43, 0.24, 8.23], [3.83, 9.03, 0.45], [2.39, 7.08, 4.72], [7.69, 9.44, 2.55], [8.69, 6.48, 10.75], [1.85, 3.22, 9.78], [1.91, 10.32, 5.21]], "O": [[7.26, 4.82, 0.13], [3.45, 1.82, 4.61], [4.35, 8.66, 9.02], [8.9, 3.28, 8.05], [3.72, 9.27, 4.18], [7.01, 9.7, 9.55], [6.64, 1.17, 8.89], [9.81, 4.74, 6.02], [0.53, 4.08, 8.07], [0.82, 8.46, 5.43], [1.14, 8.87, 8.48], [9.31, 2.03, 0.21], [6.4, 9.11, 4.48], [4.68, 4.24, 5.03], [1.48, 5.43, 5.87], [6.46, 8.15, 7.1], [10.4, 7.58, 3.33], [8.32, 5.98, 4.18], [1.36, 6.31, 9.04], [8.87, 8.03, 6.21], [9.31, 9.76, 4.27], [3.1, 6.98, 7.12], [0.89, 1.57, 0.44], [0.24, 7.27, 10.88], [7.66, 10.98, 0.35], [7.76, 10.68, 6.43], [10.83, 0.8, 9.11], [9.16, 5.4, 1.66], [7.51, 5.66, 6.73], [3.04, 10.1, 7.08], [5.96, 1.82, 4.66], [1.75, 3.12, 2.52], [1.37, 0.57, 3.28], [7.1, 7.04, 9.19], [10.12, 10.5, 0.25], [9.0, 1.64, 5.1], [1.91, 9.86, 1.07], [5.37, 8.72, 2.23], [3.79, 2.05, 9.47], [9.67, 6.38, 8.44], [7.36, 0.72, 2.84], [3.2, 5.48, 2.86], [10.64, 10.83, 6.64], [6.25, 2.01, 0.39], [3.78, 3.63, 0.52], [4.93, 10.96, 10.56], [7.51, 3.64, 5.09], [3.16, 4.36, 8.12], [9.7, 9.02, 9.07], [4.89, 6.91, 4.42], [10.88, 4.8, 3.54], [3.63, 1.07, 1.57], [3.06, 6.83, 0.09], [5.98, 5.06, 2.42], [1.34, 4.87, 0.44], [0.86, 2.71, 5.24], [5.72, 4.31, 8.77], [8.64, 8.41, 0.79], [4.81, 2.31, 6.89], [8.11, 3.02, 2.41]], "Si": [[1.6, 6.33, 10.69], [10.51, 0.98, 10.73], [4.69, 2.63, 5.28], [5.05, 8.43, 3.81], [8.24, 5.0, 5.44], [6.48, 0.22, 10.2]]}}, "density": {"method": "The volume that VASP's r²SCAN+rVV10 gave after the learned potential's quench.", "known_error": "It was 4% from the measured density (root mean square) in 45 oxide glasses and dense films.", "g_per_cm3": 2.91}, "thermal_conductivity": {"method": "Calculated by the harmonic theory of Allen and Feldman, in r²SCAN+rVV10 without spin, by our plane-wave PAW DFT code. That relaxed the cell's atoms again at its volume, to 0.003 eV/Å, and found its force constants by perturbation theory, at 500 eV and Γ. They were interpolated to 4×4×4 wavevectors, with the long-ranged forces of the Born charges. A mode's diffusivity sums its couplings to the others by the heat flux, and we gave that sum's delta function a Gaussian's standard deviation of 1.3 meV, which is four spacings of the lower half of the modes. The modes have Bose–Einstein statistics, and the structure is frozen at every temperature. Anharmonicity, the long free paths of sound waves, any electrons' heat and a film's interfaces are left out.", "known_error": "It usually reads low, and it failed its check on films. For about 55 bulk oxide glasses at room temperature, it gave a median 0.8 of the measured value, and 0.65 to 1.1 for eight in ten. About a quarter of those were measured as diffusivities, which we multiplied by our own heat capacities. For 19 oxide and nitride films the median was 0.8 too, but that range was 0.5 to 1.6, and it predicted the changes between one laboratory's films no better than assuming none. In–Zn and In–Ga–Zn oxides read 0.45 to 0.75, and no oxide of Hf or Zr could be checked. Other temperatures are nearly unchecked, and the cold values can be much lower still, as Si₃N₄'s was at 100 K.", "at_300_k_w_per_m_k": 1.03, "along_x_y_and_z_at_300_k_w_per_m_k": [1.02, 1.08, 0.981], "by_temperature_w_per_m_k": {"100 K": 0.496, "150 K": 0.711, "200 K": 0.856, "250 K": 0.955, "300 K": 1.03, "400 K": 1.11, "500 K": 1.17, "600 K": 1.2}}, "dielectric_response": {"method": "Perturbation theory in r²SCAN+rVV10 by our DFT code, on a shifted 2×2×2 mesh, with the ions' part from the harmonic modes at Γ. One soft mode can dominate that part in a cell.", "known_error": "These weren't themselves checked against measurements. In 356 oxide cells both constants were a median 2% above those of a method in VASP, whose static constant erred by about 25% against measured oxides. That one was 1.6 to 1.8 times too high for five of nine films with much La or Zr, and only 0.4 to 0.6 of the four highest measured constants, those of Nb₂O₅, SrTa₂O₆, LaLuO₃ and a bismuth borate.", "electronic_dielectric_constant": 2.78, "static_dielectric_constant": 9.85, "mean_born_charges_e": {"Al": 2.61, "Ca": 2.33, "O": -1.84, "Si": 3.03}}, "run_times": ["r²SCAN+rVV10 relaxation, perturbation theory with a field and Allen–Feldman sums in our DFT code (103 atoms): 521 s on 16 vCPUs (AMD EPYC)."]}